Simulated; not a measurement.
{"formula": "LiBeBO3", "space_group": "P-1", "property": "Bader charges", "method": {"name": "r²SCAN, with Bader's analysis of the density", "program": "our DFT code", "known_error": "In our tests on over 100 crystals, our DFT code's and VASP's mean charges of an element differed by 0.01 e in the median, and by about 0.3 e at most, in perchlorates, where our DFT code's match a calculation with all the electrons."}, "notes": ["A Bader charge is not an oxidation state: in a salt it's usually smaller, and in an alloy it also counts how the atoms share the space.", "Our own script averages the atoms' charges, and gives any maximum of the density on a bond between two like atoms of a non-metal or metalloid to those atoms.", "The remaining notes are on the crystal's structure and ground state.", "The gap in r²SCAN is typically 20 to 30% too narrow, by our tests."], "structure": {"cell": {"a": 4.605, "b": 4.667, "c": 5.852, "alpha": 68.28, "beta": 72.18, "gamma": 61.13}, "sites": [["Li", "2i", 0.2439, 0.13, 0.1617], ["Be", "2i", 0.142, 0.2733, 0.6567], ["B", "2i", 0.4293, 0.5979, 0.7312], ["O", "2i", 0.1692, 0.9016, 0.7403], ["O", "2i", 0.2433, 0.4223, 0.3399], ["O", "2i", 0.3756, 0.3108, 0.7927]], "relaxed_in": "r²SCAN", "starting_structure": "a measured one from the Crystallography Open Database"}, "values": {"mean_charges_e": {"Li": 0.9, "Be": 1.76, "B": 2.42, "O": -1.7}, "mean_basin_volumes_Å3": {"Li": 3.0, "Be": 1.4, "B": 1.5, "O": 14.9}}, "ground_state": {"method": "r²SCAN", "program": "our DFT code", "energy_above_hull_meV_per_atom": 10, "magnetic_order": "none"}, "run_times": {"this_property": ["Our DFT code, r²SCAN single point with Bader charges (12 atoms, 384 k-points): 7 s on 16 vCPUs (Intel Xeon)."]}}